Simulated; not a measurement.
{"formula": "AgInGeSe4", "space_group": "I-4", "property": "relaxed structure and formation energy", "method": {"name": "r²SCAN+rVV10", "program": "dft", "known_error": "On compounds with a large volume per atom in our tests, it missed measured formation enthalpies by 0.06 eV per atom and volumes by 1.7% on average. Its competing phases and elements may have used any of our builds. Put on one zero, their energies agreed within 0.13 meV per atom in nine of ten, but about one magnetic run in fifty ended in another state."}, "notes": ["A learned potential took the relaxation's first steps, and DFT finished it. No distortion of lower symmetry was looked for, except any that an order of spins or orbitals brings, so the crystal may be unstable against one.", "The hull is built from a list of measured and predicted phases of these elements, in the same method. Most of those were relaxed by a learned potential and then loosely by DFT, which in a few left the potential's cell as it was.", "In our tests the cohesive energies of 22 transition metals missed by 0.4 eV per atom on average, and a compound carries its elements' errors in proportion.", "The formation energy is relative to fcc Ag, fcc In, diamond Ge and trigonal Se.", "r²SCAN+rVV10 puts Cu's and Ag's filled d levels too high, so such a compound's gap is typically 0.6 to 1.1 eV too narrow, and can close."], "values": {"formation_energy_eV_per_atom": -0.416, "energy_above_hull_meV_per_atom": 19, "cohesive_energy_eV_per_atom": 3.37, "band_gap_eV": 1.45, "gap_is_direct": true, "least_direct_gap_eV": 1.45, "density_g_per_cm3": 5.31, "volume_Å3_per_atom": 27.3, "magnetic_order": "none", "dimensions_of_bonding": 3, "is_polar": false, "nearest_neighbours_Å": {"Ge–Se": 2.37, "In–Se": 2.6, "Ag–Se": 2.63}, "neighbours": {"Ag": "4 Se at 2.63 Å [AgSe₄ tetrahedron]", "In": "4 Se at 2.60 Å [InSe₄ tetrahedron]", "Ge": "4 Se at 2.37 Å [GeSe₄ tetrahedron, angles 103 to 124°]", "Se": "1 Ge at 2.37 Å, 1 In at 2.60 Å and 1 Ag at 2.63 Å"}, "lowest_mixture_of_other_formulas": [{"formula": "Ag2In2GeSe6", "space_group": "Cc", "share_of_atoms": 0.786, "formation_energy_eV_per_atom": -0.451, "structure_is_from": "the Materials Project"}, {"formula": "GeSe2", "space_group": "I-42d", "share_of_atoms": 0.214, "formation_energy_eV_per_atom": -0.301, "structure_is_from": "the Materials Project"}], "energy_above_that_mixture_meV_per_atom": 3}, "measured": ["Measured on AgInGeSe4 (tetragonal): band gap 1.58 eV."], "structure": {"cell": {"a": 6.02, "c": 10.547}, "sites": [["Ag", "2a", 0, 0, 0], ["In", "2b", 0, 0, 0.5], ["Ge", "2c", 0, 0.5, 0.25], ["Se", "8g", 0.2435, 0.2524, 0.356]], "relaxed_in": "r²SCAN+rVV10", "before_relaxation": {"source": "a calculated one from the Alexandria database", "space_group": "I-4", "cell": {"a": 6.144, "c": 10.76}, "sites": [["Ag", "2a", 0, 0, 0], ["In", "2b", 0, 0, 0.5], ["Ge", "2c", 0, 0.5, 0.25], ["Se", "8g", 0.2406, 0.2557, 0.3579]]}}, "notes_on_the_results": {"notes": ["Through its 4 Se, Ag shares corners with 4 In and 4 Ge. Through its 4 Se, In shares corners with 4 Ag and 4 Ge. Through its 4 Se, Ge shares corners with 4 Ag and 4 In.", "The crystal lies 19 meV per atom above another structure of this formula, one from the Materials Project in space group I-4 too but with its atoms arranged differently. That structure has a formation energy of −0.435 eV per atom and 26.0 Å³ per atom, and is listed with 7 atoms in its primitive cell. On its own mesh of k-points, that structure's gap is 1.4 eV in r²SCAN+rVV10.", "No moments survive from a start with parallel spins.", "The band gap is direct, at Γ."]}, "run_times": {"relaxation_and_ground_state": ["The learned potential PET-MAD, first guess at the structure, which DFT may not use (7 atoms): 15 s on 4 vCPUs (AMD EPYC).", "r²SCAN+rVV10 single point, 2 runs (7 atoms): 12 s (4×4×4 k-mesh, spin-polarised) and 18 s (200 k-points) on 4 vCPUs (AMD EPYC).", "r²SCAN+rVV10 relaxation (7 atoms, 4×4×4 k-mesh, 6 steps): 22 s on 4 vCPUs (AMD EPYC).", "r²SCAN+rVV10 single point with band energies, 2 runs (7 atoms, 4×4×4 k-mesh): 9 s (bands at 3 k-points) and 18 s (bands at 44 k-points) on 4 vCPUs (AMD EPYC).", "Together these used 6.3 vCPU-minutes."]}}